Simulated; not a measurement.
{"material": "Fm-3m Pt(110) on Pm-3m MgAu(110)", "family": "joints between two conductors", "design": {"substrate": "MgAu", "film": "Pt", "fit": 1}, "method": "One abrupt interface between two stoichiometric slabs in vacuum, at 0 K, with the film strained to the substrate. Each crystal was relaxed beforehand in r²SCAN+rVV10 in VASP. The learned potential PET-MAD ranked its faces and endings, and with D3 chose the arrangement, and but for a ferromagnet set the film's thinning and inner displacements and each slab's far face, which DFT holds as they are. r²SCAN+rVV10 in our DFT code (PAW, 480 eV, dipole correction) relaxed up to 6 Å on each side of the interface, and the same atoms of each slab alone, for up to three pairs of endings. The values are those of the pair with the highest work of separation less what its two cuts cost in the potential.", "check_against_measurements": {"summary": "The works were compared with published values for 30 pairs. The 6 pairs of solid elements, whose values rest on estimated surface energies, were 0.27 J/m² off (root mean square), but the 24 of a metal on a carbide, nitride or boride, mostly measured as liquid drops and then raised by 28% (the median by which the solid metals' calculated surface energies exceed their liquids' measured surface tensions), were 1.3 J/m² too high on average, and their differences hardly beat predicting none (1.15 against 1.26 J/m²). The work functions of 41 faces, nearly all of elements, were 0.31 eV off, and 0.11 eV too low on average. Works between other compounds, and the distance, are unchecked. About a fifth of the library was added after this comparison: most of its magnets, ordered alloys and semimetals, every crystal of over 24 atoms, and those with Pr, Nd or a noble gas.", "properties": {"work of separation": {"bar": "missed, with an error in a change of 1.18 J/m², against a bar of 0.45 and 1.44 for predicting no change", "least_change_taken_as_resolved": "1.45 J/m²"}, "contact potential": {"bar": "missed, with an error in a change of 0.41 eV, against a bar of 0.30 and 0.82 for predicting no change", "least_change_taken_as_resolved": "0.45 eV"}}}, "warnings": ["Nothing tests whether the two crystals would react, or whether this interface could be grown. Other faces, endings or oxygen contents can give very different values."], "caution": "Some of these results are doubtful; see the notes after them.", "substrate": {"formula": "MgAu", "space_group": "Pm-3m", "lattice_lengths_A": [3.253, 3.253, 3.253], "face": "(110)", "cells_in_the_ending": 1, "outer_planes_before_relaxing": "MgAu, MgAu at 2.3 Å", "bare_work_function_eV": 4.17}, "film": {"formula": "Pt", "space_group": "Fm-3m", "lattice_lengths_A": [3.935, 3.935, 3.935], "face": "(110)", "cells_in_the_ending": 1, "outer_planes_before_relaxing": "Pt, Pt at 1.4 Å, Pt at 2.8 Å", "bare_work_function_eV": 5.42}, "fit": "4 cells of Pt(110) on 3 of MgAu(110), with [1-10] along [1-11], in 44.9 Å² and 66 atoms; the film is strained by +1.2% and +1.2% in the plane and −1.3% along its normal", "values": {"work_of_separation_J_per_m2": 3.38, "shortest_distance_across_A": 2.52, "contact_potential_eV": 1.25}, "standard_errors": {}, "definitions": {"work_of_separation_J_per_m2": "The energy to part the interface into two relaxed slabs, with the film still strained.", "shortest_distance_across_A": "The shortest distance between an atom of the substrate and one of the film.", "contact_potential_eV": "The film's work function less the substrate's, on the bare faces that join."}, "search": ["the learned potential PET-MAD, with D3's dispersion, relaxed 32 placings, and has a work of separation of 3.66 J/m² for this one", "MgAu ends, before relaxing and in one cell of its face, in MgAu, MgAu at 2.3 Å"], "other_endings": [], "bonding": "shortest distance across 2.52 Å (Pt–Mg, the film's atom first); contacts within 1.17 times their covalent radii and 0.7 Å of both atoms' shortest: Pt–Mg 24.5 per nm² at 2.52–3.21 Å, Pt–Au 20.0 per nm² at 2.66–3.03 Å", "structure": {"cell_A": [[3.253, 4.601, 0.0], [-6.507, 4.601, 0.0], [0.0, 0.0, 35.84]], "symbols": "Mg Au Mg Au Mg Au Mg Au Mg Au Mg Au Mg Au Mg Au Mg Au Mg Au Mg Au Mg Au Mg Au Mg Au Mg Au Pt Pt Pt Pt Pt Pt Pt Pt Pt Pt Pt Pt Pt Pt Pt Pt Pt Pt Pt Pt Pt Pt Pt Pt Pt Pt Pt Pt Pt Pt Pt Pt Pt Pt Pt Pt", "substrate_atoms": 30, "positions_from_the_learned_potential_A": [[-3.25, 4.6, 6.88], [-1.63, 6.9, 7.05], [-3.26, 6.9, 9.24], [-1.63, 4.6, 9.24], [-3.25, 4.6, 11.53], [-1.63, 6.9, 11.53], [-3.34, 6.79, 13.89], [-1.86, 4.41, 13.91], [-3.14, 3.84, 16.56], [-1.83, 6.42, 16.0], [3.25, 4.6, 6.88], [-4.88, 6.9, 7.05], [-0.0, 2.3, 9.24], [-4.88, 4.6, 9.24], [0.0, 0.0, 11.53], [1.63, 2.3, 11.53], [0.13, 2.33, 13.72], [-4.91, 4.5, 13.93], [-5.84, 5.46, 16.72], [2.19, 3.19, 16.48], [-0.0, 4.6, 6.88], [-1.63, 2.3, 7.05], [-0.0, 6.9, 9.24], [1.62, 4.6, 9.24], [-0.0, 4.6, 11.53], [-1.63, 2.3, 11.53], [-0.14, 6.71, 13.79], [1.81, 4.55, 13.85], [-0.01, 4.55, 15.96], [-1.47, 2.09, 15.72], [-1.98, 7.91, 28.96], [-2.79, 3.31, 27.83], [-3.61, 5.61, 26.32], [-2.8, 3.31, 24.97], [-1.99, 7.91, 23.62], [-2.79, 3.3, 22.22], [-1.96, 7.9, 20.88], [-2.79, 3.3, 19.38], [-1.98, 7.95, 18.17], [1.28, 5.61, 28.96], [0.46, 1.01, 27.83], [-0.36, 3.31, 26.32], [0.45, 1.01, 24.97], [1.27, 5.61, 23.62], [0.45, 1.01, 22.25], [1.25, 5.62, 20.86], [0.47, 1.0, 19.51], [1.27, 5.52, 18.1], [-3.6, 5.61, 28.96], [-1.17, 5.61, 27.83], [-1.98, 7.91, 26.32], [-1.17, 5.61, 24.97], [-3.61, 5.61, 23.62], [-1.17, 5.61, 22.23], [-3.59, 5.6, 20.88], [-1.14, 5.58, 19.42], [-3.6, 5.71, 18.17], [-0.35, 3.31, 28.96], [2.09, 3.31, 27.83], [1.27, 5.61, 26.32], [2.08, 3.31, 24.97], [-0.36, 3.31, 23.62], [2.08, 3.31, 22.25], [-0.38, 3.31, 20.85], [2.05, 3.33, 19.52], [-0.39, 3.2, 18.07]], "relaxed_positions_A": [[-3.25, 4.6, 6.88], [-1.63, 6.9, 7.05], [-3.26, 6.9, 9.24], [-1.63, 4.6, 9.24], [-3.25, 4.6, 11.53], [-1.63, 6.9, 11.53], [-3.36, 6.8, 13.88], [-1.87, 4.45, 13.95], [-3.14, 3.83, 16.61], [-1.87, 6.48, 16.0], [3.25, 4.6, 6.88], [-4.88, 6.9, 7.05], [-0.0, 2.3, 9.24], [-4.88, 4.6, 9.24], [0.0, 0.0, 11.53], [1.63, 2.3, 11.53], [0.13, 2.37, 13.74], [-4.93, 4.51, 13.98], [-5.83, 5.45, 16.74], [2.16, 3.2, 16.52], [-0.0, 4.6, 6.88], [-1.63, 2.3, 7.05], [-0.0, 6.9, 9.24], [1.62, 4.6, 9.24], [0.0, 4.6, 11.53], [-1.63, 2.3, 11.53], [-0.12, 6.73, 13.8], [1.83, 4.57, 13.92], [-0.04, 4.62, 16.02], [-1.45, 2.11, 15.77], [-1.96, 7.91, 28.97], [-2.77, 3.31, 27.84], [-3.59, 5.61, 26.34], [-2.78, 3.31, 24.98], [-1.97, 7.91, 23.64], [-2.77, 3.31, 22.25], [-1.95, 7.9, 20.91], [-2.78, 3.31, 19.43], [-1.97, 7.95, 18.22], [1.29, 5.61, 28.97], [0.48, 1.01, 27.84], [-0.34, 3.31, 26.34], [0.47, 1.01, 24.98], [1.28, 5.61, 23.64], [0.47, 1.01, 22.27], [1.28, 5.63, 20.9], [0.49, 1.0, 19.54], [1.29, 5.54, 18.15], [-3.59, 5.61, 28.97], [-1.15, 5.61, 27.84], [-1.97, 7.91, 26.34], [-1.15, 5.61, 24.98], [-3.6, 5.61, 23.64], [-1.15, 5.61, 22.25], [-3.58, 5.6, 20.91], [-1.12, 5.58, 19.46], [-3.58, 5.72, 18.21], [-0.33, 3.31, 28.97], [2.11, 3.31, 27.84], [1.29, 5.61, 26.34], [2.1, 3.31, 24.98], [-0.34, 3.31, 23.64], [2.09, 3.31, 22.26], [-0.36, 3.31, 20.88], [2.06, 3.34, 19.55], [-0.38, 3.21, 18.12]], "largest_force_eV_per_A": 0.017}, "notes_on_the_results": {"warnings": ["The interface has rearranged, moving an atom of Mg in MgAu by 1.2 Å. The work includes that, and another search could end elsewhere."]}, "run_times": ["structure search with the learned potential PET-MAD and D3 (66 atoms): 103 s on 16 vCPUs (AMD EPYC).", "r²SCAN+rVV10 relaxation of a slab in our DFT code, 3 runs (30 to 66 atoms): 20 to 99 s each on 16 vCPUs (AMD EPYC).", "r²SCAN+rVV10 single point of a slab in our DFT code, 3 runs (30 to 66 atoms): 20 to 97 s each on 16 vCPUs (AMD EPYC, Intel Xeon)."]}